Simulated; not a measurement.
{"formula": "AuIBr3", "space_group": "P1", "property": "plasma frequency and Fermi velocity", "method": {"name": "r²SCAN+rVV10", "program": "The DFT code and BoltzTraP2 26.3.1", "known_error": "In our tests on 28 metals, its plasma frequencies missed the measured ones by 13% in the median and were mostly too high, most of all in the magnets Fe and FeSn, at 1.7 and 2.6 times the measured."}, "notes": ["BoltzTraP2 interpolated the bands from 926 irreducible k-points. The sums over the Fermi surface are at 300 K, without spin–orbit coupling. The plasma frequency is Drude's, unscreened. All electrons are taken to have one mean free path λ, which isn't calculated. Correlations that make electrons heavier are left out."], "caution": "Some of these results are doubtful; see the notes after them.", "structure": {"cell": {"a": 4.217, "b": 6.446, "c": 12.428, "alpha": 84.07, "beta": 76.75, "gamma": 84.56}, "sites": [["Au", "1a", 0, 0, 0], ["Au", "1a", 0.4016, 0.7042, 0.5089], ["I", "1a", -0.2325, 0.1948, 0.1771], ["I", "1a", 1.0894, 0.9567, 0.6599], ["Br", "1a", -0.2797, 0.2549, 0.8866], ["Br", "1a", 0.684, 0.5453, 0.339], ["Br", "1a", 0.1024, 0.0104, 0.4263], ["Br", "1a", 0.6567, 0.4463, 0.6246], ["Br", "1a", 1.2261, -0.2397, 0.8451], ["Br", "1a", 1.3004, 0.7288, 0.0973]], "relaxed_in": "r²SCAN+rVV10", "starting_structure": "a calculated one from the Alexandria database"}, "values": {"plasma_frequency_eV": 0.35, "rms_fermi_velocity_1e5_m_per_s": 1.54, "resistivity_times_mean_free_path_1e-16_ohm_m2": 727, "lowest_plasma_frequency_eV": 0.21, "highest_plasma_frequency_eV": 0.49, "resistivity_times_mean_free_path_along_best_axis_1e-16_ohm_m2": 450, "resistivity_times_mean_free_path_along_worst_axis_1e-16_ohm_m2": null}, "ground_state": {"method": "r²SCAN+rVV10", "program": "dft", "energy_above_hull_meV_per_atom": 63, "magnetic_order": "none"}, "notes_on_the_results": {"notes": ["The plasma frequency is 0.49 eV at 22° from [1−1−1], 0.30 at 21° from [1−11] and 0.21 at 24° from [110], with a root mean square of 0.35. On their own k-mesh, these sums have 0.065 states per eV and atom at the Fermi level.", "The resistivity times λ is 450 × 10⁻¹⁶ Ω m² at 32° from [1−1−1], 805 at 21° from [101] and 1500 at 32° from [11−1], with a harmonic mean of 727. A product of over 999 isn't given as a value, since it is only rough, and the k-mesh's noise can make it far too low.", "In this method it has few carriers, whose number rests on a slight overlap of the bands, so these figures are only rough.", "The remaining notes are on the crystal's structure and ground state.", "The crystal's relaxation moved far from the starting structure.", "The ground state's bands, in r²SCAN+rVV10, touch or overlap only slightly, and that functional can close a real gap.", "Spin–orbit coupling takes the ground state's density of states at the Fermi level from 0.09 to 0.12 per eV per atom."]}, "run_times": {"this_property": ["r²SCAN+rVV10 single point with band energies, 5 runs (10 atoms, 160 k-points): from 18 s (bands at 324 k-points) to 77 s (bands at 926 k-points) on 16 vCPUs, summing to 3.5 min.", "BoltzTraP2, band interpolation and Boltzmann transport, 3 runs (10 atoms, 3 bands): from 2 s (127 irreducible k-points) to 5 s (926 irreducible k-points) on 4 vCPUs (AMD EPYC), summing to 9 s.", "Together these used 57 vCPU-minutes."]}}